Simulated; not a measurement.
{"formula": "InAs", "space_group": "P6_3mc", "property": "point defect", "of": {"defect": "As vacancy"}, "method": {"name": "HSE06 supercell at one k-point, with the atoms held where r²SCAN+rVV10 left them after a search in PBEsol, and corrected for its size", "program": "VASP 6.6.1, with our DFT code for the band gap and the permittivities, our DFT code for the step to the valence-band top, and pydefect 0.10.1 for the correction", "known_error": "Seven anion vacancies' levels were 0.5 eV from measured ones on average. Any check of this hybrid's levels against measurement, here or in the notes, used r²SCAN's step from the supercell's highest filled level to the valence-band top. None was repeated with the hybrid's own step, which is used here. That step is calculated in our DFT code, and is taken to be the same in VASP."}, "notes": ["A shallow level's depth isn't the hybrid's own, since the model takes its mass and permittivity from the study in r²SCAN."], "caution": "Some of these results are doubtful; see the notes after them.", "values": {"host_band_gap_eV": 0.47, "stable_charges": [1, 0], "transition_levels": [{"charges": "+1/0", "above_valence_band_eV": 0.47, "below_conduction_band_eV": 0.0, "kind": "shallow donor"}]}, "structure": {"cell": {"a": 4.291, "c": 7.054}, "sites": [["In", "2b", "1/3", "2/3", 0], ["As", "2b", "1/3", "2/3", 0.3743]], "relaxed_in": "r²SCAN+rVV10", "starting_structure": "a calculated one from the Open Quantum Materials Database"}, "ground_state": {"method": "r²SCAN+rVV10", "program": "our DFT code", "energy_above_hull_meV_per_atom": 7, "magnetic_order": "none"}, "notes_on_the_results": {"notes": ["Charges from +3 to −3 were calculated, in a supercell of 48 atoms whose images lie 11.1 Å apart. There, at one mean-value k-point, away from Γ, VASP relaxed 21 defect structures with PBEsol, and then, with r²SCAN+rVV10, the best at each charge that the defect held. A relaxation stops, often at its first step in the second functional, once it is predicted to gain under 4 meV more in the first or 8 meV in the second, and that gain is counted. One that runs out of steps may have up to 50 meV left. The size correction (after Kumagai and Oba) uses a static permittivity of 13.1 to 14.5 by axis, from our DFT code's perturbation theory with r²SCAN. That functional gives this crystal a direct gap of only 0.21 eV, so the permittivity is a rough one, from a coarse k-mesh that avoids the points of high symmetry.", "VASP then ran HSE06 on five of the defect's structures and on the perfect cell, with the atoms held. Those are the states that were stable in r²SCAN or might become so, and the hybrid hasn't tested any other charge. The valence-band top is the perfect cell's highest level, moved by HSE06's own step from its k-point to the true top, and the gap of 0.5 eV is HSE06's by our DFT code. The step from the perfect cell's highest filled level to the valence-band top is 0.32 eV, by two HSE06 runs in our DFT code on r²SCAN+rVV10's structures: the perfect supercell at its one k-point, and the crystal's own cell on a k-mesh. Having only one k-point shifts that level, usually downwards through the exact exchange, and counting the step from it cancels that error.", "As the Fermi level rises through the gap, the defect's charge goes from +1 to 0. (+1/0) is shallow: no deeper state of its electron was found, and a hydrogen-like model with a calculated band mass of 0.049 free-electron masses binds it by under 0.01 eV. No negative state was found to be stable in the gap (though the crossing (+1/−1) lies only 0.21 eV inside the conduction band).", "Counting from the valence-band top, the study from r²SCAN+rVV10's energies, in the same gap, has (+1/0) shallow, under 0.01 eV from the conduction-band bottom by a hydrogen-like model.", "At a charge of +1, its 4 nearest In (at first 2.63 Å away) move by up to 0.4 Å outwards and 0.5 Å inwards.", "With so narrow a gap in r²SCAN the bands are far from parabolic, so the band mass is rough, and so is a shallow level's depth.", "The remaining notes are on the crystal's structure and ground state.", "The crystal lies 7 meV per atom above another structure of this formula, a measured one (COD 1537448) in space group F-43m.", "In r²SCAN+rVV10, a gap as narrow as this crystal's is often half the real one, or less."]}, "run_times": {"this_property": ["Our DFT code, r²SCAN single point, 2 runs (4 atoms): 6 s (108 k-points) and 10 s (486 k-points) on 4 vCPUs (Intel Xeon).", "Our DFT code, r²SCAN single point with band energies, 3 runs (4 atoms): from 6 s (245 k-points, bands at 3 k-points) to 14 s (245 k-points, bands at 112 k-points) on 4 vCPUs, summing to 28 s.", "Our DFT code, HSE06 single point (4 atoms, 196 k-points): 16 s on 16 vCPUs (AMD EPYC).", "Our DFT code, HSE06 single point with band energies (4 atoms, 196 k-points, bands at 3 k-points): 43 s on 16 vCPUs (AMD EPYC).", "Our DFT code, r²SCAN DFPT permittivity and Born charges with their ground state (4 atoms, 75 k-points): 95 s on 4 vCPUs (AMD EPYC).", "Our DFT code, r²SCAN DFPT Γ-point phonons with their ground state (4 atoms, 75 k-points): 3.8 min on 4 vCPUs (AMD EPYC).", "pydefect, finite-size charge corrections, 28 runs: 2 to 4 s each on 4 vCPUs, summing to 70 s.", "Our DFT code, HSE06 single point of the perfect supercell for the step to the valence-band top (48 atoms, 1 k-point): 24 s on 16 vCPUs (Intel Xeon).", "Our DFT code, HSE06 single point with band edges for the step to the valence-band top (4 atoms, 196 k-points): 11 s on 16 vCPUs (Intel Xeon).", "Its runs, timed or not, include those on the perfect crystal, and the semilocal search for the defect's structures."]}}